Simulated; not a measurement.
{"formula": "Ba2Ir2Sn", "space_group": "C2/c", "property": "electric field gradients and quadrupole couplings", "method": {"name": "r²SCAN", "program": "dft", "known_error": "These runs use's own PAW data, which differ from the ground state's."}, "notes": ["The gradients are for atoms at rest. Vzz is the tensor's principal value of largest size. A coupling is the size of eQVzz/h, for the isotope's tabulated quadrupole moment Q (Stone, IAEA, INDC(NDS)-0833, 2021).", "Spin–orbit coupling is left out, which can move the gradients at and beside Ir and Sn. In our tests it moved some heavy elements' by next to nothing, and Bi's in Bi₂Se₃ by over half."], "caution": "Some of these results are doubtful; see the notes after them.", "values": {"sites": {"Ba": {"Vzz_1e21_V_per_m2": 17.3, "asymmetry": 0.96, "isotope": "137Ba", "quadrupole_coupling_size_MHz": 98.8, "highest_NQR_line_MHz": 56.5}, "Ir": {"Vzz_1e21_V_per_m2": 9.58, "asymmetry": 0.45, "Vzz_axis": "at 84° to its shortest bond (to Ir)", "isotope": "191Ir", "quadrupole_coupling_size_MHz": 189, "highest_NQR_line_MHz": 97.7}, "Sn": {"Vzz_1e21_V_per_m2": -12.3, "asymmetry": 0.08}}}, "structure": {"cell": {"a": 10.336, "b": 6.524, "c": 8.2, "beta": 101.9}, "sites": [["Ba", "8f", 0.144, 0.1331, 0.1384], ["Ir", "8f", 0.1463, 0.3461, 0.5071], ["Sn", "4e", 0, 0.583, 0.25]], "relaxed_in": "r²SCAN", "starting_structure": "a calculated one from the Alexandria database"}, "ground_state": {"method": "r²SCAN", "program": "dft", "energy_above_hull_meV_per_atom": 98, "magnetic_order": "none"}, "notes_on_the_results": {"notes": ["By Löwdin's projections in the DFT code, Ir's d orbitals hold 8.13 electrons, and dxy + dx²−y² − (dxz + dyz)/2 − dz² is −0.42, with z along the axis of Vzz. These counts move charge from anions to cations, so they compare only between sites with like neighbours, and to about 0.03 electron. A positive imbalance makes Vzz more positive, but uneven p orbitals, which aren't counted, often outweigh it.", "The gradient at Ir is less sure than the known error says.", "At Ba and Sn, a coarser mesh of k-points may change the gradient by up to a quarter, or by 0.04 × 10²¹ V/m² where it is small.", "Where the asymmetry is near 1, Vzz's sign and axis say little.", "The remaining notes are on the crystal's structure and ground state.", "Spin–orbit coupling takes the ground state's density of states at the Fermi level from 0.21 to 0.15 per eV per atom."]}, "run_times": {"this_property": ["r²SCAN single point with electric field gradients (10 atoms, 1,568 k-points): 3.3 min on 16 vCPUs (Intel Xeon).", "r²SCAN single point with electric field gradients on a coarser k-mesh as a check (10 atoms, 672 k-points): 44 s on 4 vCPUs (Intel Xeon).", "r²SCAN single point (10 atoms, 300 k-points): 15 s on 16 vCPUs (AMD EPYC).", "Together these used 59 vCPU-minutes."]}}